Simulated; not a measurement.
{"formula": "VRu4Ge3", "space_group": "I4/mmm", "property": "magnetic ground state among collinear orders", "method": {"name": "r²SCAN", "program": "dft", "known_error": "On metals of V to Ni other than oxides and halides in our tests, it told rightly whether a magnet has a net moment or is an antiferromagnet in 82 of 96, made strong magnets' net moments 14% too large on average, and gave moments to 13 of 22 that have no magnetic order. Its competing phases and elements may have used any of our builds. Put on one zero, their energies agreed within 0.13 meV per atom in nine of ten, but about one magnetic run in fifty ended in another state."}, "notes": ["The moments are spins alone, and a site's is that within a sphere whose radius is about 0.4 of its atom's shortest bond.", "Plain r²SCAN's moments in the antiferromagnetic metals that we tested were about right where the measured ones are large, but 1 to 2 μB too high where those are about 2 μB or less. Plain r²SCAN also gives moments, small or large, to many metals that have no magnetic order."], "caution": "Some of these results are doubtful; see the notes after them.", "values": {"magnetic_order": "antiferromagnetic", "kind_of_order_is_decided_in_this_method": true, "net_moment_μB_per_formula_unit": 0.0, "site_moments_μB": {"V": [1.0, -1.0], "Ru": [0.04, -0.04]}, "list_of_orders": [{"order": "the ground state's order (spins opposed in none of the V–V pairs at 4.24 Å and all at 6.73 Å)", "energy_meV_per_magnetic_atom": -5.3}, {"order": "spins opposed in 3/4 of the V–V pairs at 4.24 Å and half at 6.73 Å", "energy_meV_per_magnetic_atom": -4.5}, {"order": "parallel spins", "energy_meV_per_magnetic_atom": 0}, {"order": "spins opposed in all of the V–V pairs at 4.24 Å and half at 6.73 Å", "energy_meV_per_magnetic_atom": 8.0}]}, "structure": {"cell": {"a": 4.239, "c": 12.044}, "sites": [["V", "2a", 0, 0, 0], ["Ru", "8g", 0, 0.5, 0.1258], ["Ge", "2b", 0, 0, 0.5], ["Ge", "4e", 0, 0, 0.2464]], "relaxed_in": "r²SCAN", "starting_structure": "a calculated one from the Alexandria database"}, "ground_state": {"method": "r²SCAN", "program": "dft", "energy_above_hull_meV_per_atom": 57}, "notes_on_the_results": {"notes": ["By their coarse meshes of k-points, the list's energies can be several meV off.", "Spins are parallel out to 5.99 Å, and opposed in all of the V–V pairs at 6.73 Å and in none at 8.48 Å. The spins form alternating (001) layers, 6.0 Å apart.", "This is the lowest state found from six collinear starts. The list's distances and energies, per V, are from rougher runs with fewer k-points, on the structure relaxed from parallel spins. With the full k-points, and relaxed only where that promised a gain, this state lies 4.6 meV per V below parallel spins. Relaxing this order promised next to no gain, so its structure is the one to which the parallel start relaxed. The list leaves out further states, from +8.6 up.", "By our own fit to the orders' energies, the couplings compete. So a non-collinear order, which this search leaves out, is likely to be lower."]}}